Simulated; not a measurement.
{"formula": "Li3PaZr2S6", "space_group": "C2/m", "property": "band gap", "method": {"name": "HSE06, without phonons or spin–orbit coupling", "program": "dft", "known_error": "In our tests HSE06 left no gap in two magnets that are measured to have one of about 1 eV or more."}, "notes": ["The calculation keeps the crystal's symmetry, so it could miss a gap that needs orbitals or charges to order, or atoms to pair.", "The remaining notes are on the crystal's structure and ground state.", "Few compounds of Pa have been made, so a missing competing phase is likelier than usual.", "A partly filled 5f shell has several states in r²SCAN, and a calculation can end in one that is up to 0.1 eV per atom above the lowest, with another gap and another ranking of the magnetic orders. In our tests, r²SCAN's volumes for metals with moments on uranium, plutonium or americium ran from 6% too small to 15% too large.", "The ground state's moments on protactinium are the spins alone, without the orbital moments that spin–orbit coupling brings. The real moments on protactinium, and their order, may be quite different, and in many such metals they vanish.", "DFT can miss strong correlation in the 5f bands of protactinium, so the real states at the Fermi level may be quite different.", "r²SCAN can give a metal moments that are too large, or that the real one lacks, and can choose the wrong order."], "caution": "The crystal's structure or ground state is in some doubt; see the notes after the results.", "structure": {"cell": {"a": 6.39, "b": 11.061, "c": 6.668, "beta": 108.53}, "sites": [["Li", "2a", 0, 0, 0], ["Li", "4g", 0, 0.3321, 0], ["Pa", "2d", 0, 0.5, 0.5], ["Zr", "4h", 0, 0.1688, 0.5], ["S", "4i", 0.2416, 0, 0.7517], ["S", "8j", 0.2444, 0.1706, 0.2465]], "relaxed_in": "r²SCAN", "starting_structure": "a calculated one from the Alexandria database"}, "values": {"band_gap_eV": 0.0, "sizes_of_the_largest_moments_within_atomic_spheres_μB": {"Pa": 0.75, "Zr": 0.4}}, "ground_state": {"method": "r²SCAN", "program": "dft", "energy_above_hull_meV_per_atom": 31, "band_gap_eV": 0.0, "band_gap_with_spin_orbit_eV": 0.0, "magnetic_order": "antiferromagnetic"}, "notes_on_the_results": {"notes": ["The remaining notes are on the crystal's structure and ground state.", "In its magnetic order, a distortion shifts atoms by up to 0.05 Å, which is averaged out in the structure that is given."]}, "run_times": {"this_property": ["HSE06 single point with band energies, 2 runs (24 atoms, 40 k-points, bands at 7 k-points, spin-polarised): 45 to 64 min each on 32 vCPUs (Intel Xeon).", "PBEsol+U single point, 3 runs (24 atoms, 8 k-points, spin-polarised): 34 s to 9.8 min each on 4 vCPUs (Intel Xeon), summing to 11 min.", "PBEsol+U single point (24 atoms, 8 k-points, spin-polarised): 69 s on 16 vCPUs (AMD EPYC).", "PBEsol+U search for the lowest filling of the orbitals (24 atoms, 8 k-points, spin-polarised, light settings): 9.3 min on 4 vCPUs (Intel Xeon).", "HSE06 single point with band energies, with its SCF unconverged (24 atoms, 40 k-points, bands at 7 k-points, spin-polarised): 12 min on 32 vCPUs (Intel Xeon).", "Together these used 66 vCPU-hours."]}}